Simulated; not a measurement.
{"formula": "C18H13Cl2NO2", "space_group": "P-1", "property": "relaxed structure and formation energy", "method": {"name": "r²SCAN+rVV10", "program": "dft", "known_error": "On molecular and organic crystals with hydrogen in our tests, none with a Hubbard U, it put 14 formation energies 0.1 eV per atom below their measured enthalpies, and made volumes 5% too small, on average. Its competing phases and elements may have used any of our builds. Put on one zero, their energies agreed within 0.13 meV per atom in nine of ten, but about one magnetic run in fifty ended in another state."}, "notes": ["The hull is built from a list of measured and predicted phases of these elements, in the same method. Most of those were relaxed by a learned potential and then loosely by DFT, which in a few left the potential's cell as it was.", "The formation energy leaves out zero-point energy, which matters with so much hydrogen.", "The cohesive energy is relative to free atoms, and not to free molecules.", "An organic compound can lie far above the hull and still keep, since its bonds change only over high barriers.", "The groups are judged by their atoms' distances, and leave out bonds to metals.", "A label such as C1 counts that element's sites, in the structure's order.", "The formation energy is relative to graphite, H₂ molecules, O₂ molecules, N₂ molecules and Cl₂ molecules.", "Our list of phases has no other structure of this formula, so none was compared.", "In a crystal of molecules, the gap in r²SCAN+rVV10 was typically 35 to 45% narrower than by G₀W₀ in our tests."], "values": {"formation_energy_eV_per_atom": -0.126, "energy_above_hull_meV_per_atom": 253, "cohesive_energy_eV_per_atom": 5.19, "band_gap_eV": 2.9, "gap_is_direct": false, "least_direct_gap_eV": 2.94, "density_g_per_cm3": 1.53, "volume_Å3_per_atom": 10.46, "magnetic_order": "none", "covalent_groups_of_non_metals_per_formula_unit": {"C18H13Cl2NO2": 1}, "dimensions_of_bonding": 0, "is_polar": false, "nearest_neighbours_Å": {"C–H": 1.08, "C–O": 1.21, "C–N": 1.3, "C–C": 1.37, "C–Cl": 1.74}, "neighbours": {"C1": "2 H at 1.09 Å (109° apart), 1 O at 1.46 Å and 1 C at 1.51 Å (O–C–C 108°)", "C2": "3 H at 1.09 Å and 1 C at 1.51 Å", "C3": "2 O at 1.21 and 1.33 Å (125° apart) and 1 C at 1.49 Å", "C4": "1 N at 1.30 Å, 1 C at 1.42 Å (N–C–C 125°) and 1 Cl at 1.74 Å", "C5, C7, C10, C13, C14, C16, C17 and C18": "1 H at 1.08 Å and 2 C at 1.37 to 1.41 Å (C–C–C 119 to 121°)", "C6, C9, C11 and C12": "3 C at 1.39 to 1.49 Å", "C8": "1 N at 1.36 Å and 2 C at 1.41 and 1.43 Å", "C15": "2 C at 1.37 and 1.40 Å (122° apart) and 1 Cl at 1.74 Å", "H1, H2, H3, H4, H5, H6, H7, H8, H9, H10, H11, H12 and H13": "1 C at 1.08 to 1.09 Å", "O1": "2 C at 1.33 and 1.46 Å (118° apart)", "O2": "1 C at 1.21 Å", "N": "2 C at 1.30 and 1.36 Å (118° apart)", "Cl1 and Cl2": "1 C at 1.74 Å"}, "lowest_mixture_of_other_formulas": [{"formula": "C", "share_of_atoms": 0.472}, {"formula": "NH4Cl", "space_group": "P-43m", "share_of_atoms": 0.167, "formation_energy_eV_per_atom": -0.706, "structure_is_from": "the Materials Project"}, {"formula": "(H3O)Cl·2H2O", "space_group": "Cc", "share_of_atoms": 0.153, "formation_energy_eV_per_atom": -1.036, "structure_is_from": "the Materials Project"}, {"formula": "CH4", "space_group": "I-43m", "share_of_atoms": 0.139, "formation_energy_eV_per_atom": -0.258, "structure_is_from": "the Materials Project"}, {"formula": "(H3O)Cl", "space_group": "R3m", "share_of_atoms": 0.069, "formation_energy_eV_per_atom": -0.969, "structure_is_from": "the Materials Project"}], "energy_above_that_mixture_meV_per_atom": 253}, "structure": {"cell": {"a": 7.898, "b": 10.021, "c": 10.55, "alpha": 109.58, "beta": 102.65, "gamma": 96.1}, "sites": [["C", "2i", 0.0143, 0.2827, 0.4014], ["C", "2i", 0.0523, 0.8782, 0.662], ["C", "2i", 0.1827, 0.4428, 0.3304], ["C", "2i", 0.1899, 0.5962, 0.1823], ["C", "2i", 0.2096, 0.0921, 0.027], ["C", "2i", 0.214, 0.467, 0.2044], ["C", "2i", 0.2397, 0.9671, 0.0499], ["C", "2i", 0.2526, 0.52, 0.9719], ["C", "2i", 0.2627, 0.3604, 0.1037], ["C", "2i", 0.2736, 0.5502, 0.8545], ["C", "2i", 0.2816, 0.3853, 0.9816], ["C", "2i", 0.2989, 0.2273, 0.1259], ["C", "2i", 0.3165, 0.4499, 0.7476], ["C", "2i", 0.3287, 0.2841, 0.8715], ["C", "2i", 0.3409, 0.3163, 0.7568], ["C", "2i", 0.3611, 0.9756, 0.171], ["C", "2i", 0.4199, 0.2353, 0.2482], ["C", "2i", 0.4516, 0.1098, 0.2698], ["H", "2i", 0.0476, 0.0666, 0.2975], ["H", "2i", 0.0839, 0.6583, 0.5599], ["H", "2i", 0.0807, 0.9166, 0.5819], ["H", "2i", 0.1351, 0.3123, 0.4857], ["H", "2i", 0.1116, 0.0859, 0.9345], ["H", "2i", 0.1742, 0.9069, 0.7459], ["H", "2i", 0.1654, 0.8627, 0.9749], ["H", "2i", 0.2545, 0.6544, 0.8507], ["H", "2i", 0.3303, 0.4719, 0.6563], ["H", "2i", 0.3542, 0.1821, 0.8771], ["H", "2i", 0.3811, 0.8774, 0.1885], ["H", "2i", 0.4891, 0.3391, 0.3273], ["H", "2i", 0.4538, 0.8825, 0.6352], ["O", "2i", 0.0531, 0.3289, 0.2921], ["O", "2i", 0.2645, 0.5166, 0.4498], ["N", "2i", 0.2066, 0.6229, 0.0732], ["Cl", "2i", 0.1266, 0.7311, 0.3068], ["Cl", "2i", 0.3859, 0.1889, 0.6159]], "relaxed_in": "r²SCAN+rVV10", "before_relaxation": {"source": "a measured one from the Crystallography Open Database", "space_group": "P-1", "cell": {"a": 8.355, "b": 10.186, "c": 10.673, "alpha": 110.54, "beta": 101.42, "gamma": 95.98}, "sites": [["C", "2i", 0.026, 0.294, 0.4029], ["C", "2i", 0.0432, 0.8615, 0.655], ["C", "2i", 0.1837, 0.4442, 0.3284], ["C", "2i", 0.1859, 0.5914, 0.179], ["C", "2i", 0.209, 0.097, 0.0303], ["C", "2i", 0.2126, 0.4658, 0.2022], ["C", "2i", 0.2367, 0.9732, 0.051], ["C", "2i", 0.2528, 0.5155, 0.9722], ["C", "2i", 0.2643, 0.3616, 0.1037], ["C", "2i", 0.2729, 0.5425, 0.8552], ["C", "2i", 0.2855, 0.3856, 0.9834], ["C", "2i", 0.2983, 0.229, 0.1242], ["C", "2i", 0.3192, 0.445, 0.7515], ["C", "2i", 0.3363, 0.2863, 0.875], ["C", "2i", 0.3497, 0.3168, 0.7627], ["C", "2i", 0.3522, 0.9808, 0.1637], ["C", "2i", 0.4161, 0.2353, 0.2392], ["C", "2i", 0.4435, 0.1104, 0.2579], ["H", "2i", 0.0317, 0.0871, 0.2984], ["H", "2i", 0.0522, 0.6533, 0.5547], ["H", "2i", 0.0572, 0.8916, 0.5815], ["H", "2i", 0.1287, 0.3148, 0.4733], ["H", "2i", 0.1299, 0.0912, 0.9528], ["H", "2i", 0.149, 0.8806, 0.7195], ["H", "2i", 0.176, 0.8849, 0.9877], ["H", "2i", 0.2541, 0.6286, 0.8488], ["H", "2i", 0.3305, 0.4632, 0.6739], ["H", "2i", 0.3603, 0.2011, 0.8805], ["H", "2i", 0.3699, 0.8976, 0.1773], ["H", "2i", 0.4765, 0.3231, 0.3037], ["H", "2i", 0.4765, 0.8855, 0.6659], ["O", "2i", 0.0575, 0.3373, 0.2931], ["O", "2i", 0.2643, 0.513, 0.4443], ["N", "2i", 0.2032, 0.6176, 0.072], ["Cl", "2i", 0.1192, 0.723, 0.2999], ["Cl", "2i", 0.4046, 0.1919, 0.6264]]}}, "measured": ["Measured at 295 K: a = 8.355 Å, b = 10.186 Å, c = 10.673 Å, α = 110.54°, β = 101.42° and γ = 95.98° (Roopan et al., Acta Crystallographica E, 2009; COD 2224146). The relaxed volume is 8.1% smaller. In the measured cell, the relaxed fractional coordinates put every atom but H within 0.17 Å of its measured place, and every H within 0.34 Å. A measured place of H is often rough, above all where it was found with X-rays, which hardly see H and put it too near the atom that it is bonded to."], "notes_on_the_results": {"notes": ["DFT reaches this structure both by itself and after a learned potential has taken the relaxation's first steps. No distortion of lower symmetry was looked for, except any that an order of spins or orbitals brings, so the crystal may be unstable against one.", "Its volume ends 8% smaller than in the measured structure from which it began. The calculation leaves out thermal and zero-point expansion.", "The strongest bonds, judged by their lengths, form separate C₁₈H₁₃O₂NCl₂ groups, and the shortest contact between those is H–H at 2.12 Å. Between atoms other than H it is C–O at 3.27 Å.", "No moments survive from a start with parallel spins.", "The band gap is indirect, from Γ to the zone-boundary point k = (0, 0.5, 0). The least direct gap lies at Γ. Here k is in the reciprocal axes of the conventional cell."]}, "run_times": {"relaxation_and_ground_state": ["The learned potential PET-MAD, first guess at the structure, which DFT may not use (72 atoms): 36 s on 4 vCPUs (Intel Xeon).", "r²SCAN+rVV10 single point, 2 runs (72 atoms, spin-polarised): 37 s (12 k-points) and 42 s (18 k-points) on 16 vCPUs (Intel Xeon).", "r²SCAN+rVV10 relaxation, 5 runs (72 atoms): from 15 s (12 k-points, 2 steps) to 1.8 min (18 k-points, 15 steps) on 16 vCPUs, summing to 4.5 min.", "r²SCAN+rVV10 single point with band energies, 2 runs (72 atoms, 18 k-points): 23 s (bands at 14 k-points) and 42 s (bands at 65 k-points) on 16 vCPUs (Intel Xeon).", "Together these used 1.9 vCPU-hours."]}}